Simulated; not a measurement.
{"formula": "Ag3In2(PO4)3", "space_group": "C2/c", "property": "effective masses", "method": {"name": "r²SCAN without spin–orbit coupling or phonons, as the bare bands' conductivity masses, averaged over each edge's carriers at 300 K", "program": "The DFT code and BoltzTraP2 26.3.1"}, "notes": ["A carrier's mass is the harmonic mean over directions.", "The distance to the next band is the least at one k-point, among the states within 0.1 eV of the edge.", "A density-of-states mass gives the effective density of states at 300 K, and can lie under the conductivity mass where a band isn't parabolic.", "Spin–orbit coupling on its heavy atoms can change the masses markedly.", "Values are capped at 50 mₑ. A heavier mass is only rough, and the interpolation's noise can make it far too light.", "Coordinates of k are in the reciprocal axes of the conventional cell.", "The remaining notes are on the crystal's structure and ground state.", "r²SCAN puts Cu's and Ag's filled d levels too high, so such a compound's gap is typically 0.8 to 1.5 eV too narrow, and can close."], "caution": "Some of these results are doubtful; see the notes after them.", "structure": {"cell": {"a": 12.635, "b": 12.875, "c": 6.621, "beta": 113.61}, "sites": [["Ag", "4a", 0, 0, 0], ["Ag", "4e", 0, 0.2188, 0.25], ["Ag", "4e", 0, 0.4976, 0.25], ["In", "8f", 0.2276, 0.3439, 0.1533], ["P", "4e", 0, 0.7695, 0.25], ["P", "8f", 0.2401, 0.3986, 0.6371], ["O", "8f", 0.0522, 0.3009, 0.9555], ["O", "8f", 0.0904, 0.1583, 0.7203], ["O", "8f", 0.1386, 0.0727, 0.3344], ["O", "8f", 0.1684, 0.4984, 0.6298], ["O", "8f", 0.1758, 0.3383, 0.4205], ["O", "8f", 0.241, 0.329, 0.8307]], "relaxed_in": "r²SCAN", "starting_structure": "a calculated one from the Materials Project"}, "values": {"electron_mass_mₑ": 0.41, "electron_masses_by_direction_mₑ": {"normal to the bc plane": 0.4, "along c": 0.41, "along b": 0.41}, "electron_density_of_states_mass_mₑ": 0.4, "effective_density_of_conduction_states_at_300_K_per_cm3": 6.3e+18, "conduction_bottom_at": "Γ", "distance_to_the_next_conduction_band_eV": 2.13, "hole_mass_mₑ": 14, "hole_masses_by_direction_mₑ": {"at 27° from the normal to the ab plane": 6.7, "at 5° from [10−1]": 19, "along b": "over 50"}, "hole_density_of_states_mass_mₑ": 12, "effective_density_of_valence_states_at_300_K_per_cm3": 1e+21, "valence_top_at": "zone-boundary point k = (0.5, 0.5, 0)", "distance_to_the_next_valence_band_eV": 0.0}, "ground_state": {"method": "r²SCAN", "program": "dft", "energy_above_hull_meV_per_atom": 0, "magnetic_order": "none"}, "notes_on_the_results": {"notes": ["Holes, whose edge lies at the zone-boundary point k = (0.5, 0.5, 0): 6.67 mₑ at 27° from the normal to the ab plane, 19.1 at 5° from [10−1] and 210 along b, with a harmonic mean of 14.5. Their density-of-states mass, with all bands and valleys, is 11.8 mₑ. At the edge's own wavevector, the next band lies 0.15 eV lower. Among the states within 0.1 eV of the edge, that vertical distance falls to zero.", "The gap of these bands, 1.67 eV, is well under HSE06's with spin–orbit coupling, 2.95, so their edges may be other states than the real ones, or have other shapes."], "on_the_method": {"known_error": "We have no test on bands as narrow as its holes', whose masses depend strongly on the functional, and whose real carriers often hop as small polarons."}}, "run_times": {"this_property": ["r²SCAN single point with band energies, 6 runs (40 atoms, 24 k-points): from 15 s (bands at 40 k-points) to 76 s (bands at 238 k-points) on 16 vCPUs (AMD EPYC), summing to 4.9 min.", "BoltzTraP2, band interpolation and Boltzmann transport (40 atoms, 6 bands, 444 irreducible k-points): 19 s on 4 vCPUs (AMD EPYC).", "Together these used 80 vCPU-minutes."]}}